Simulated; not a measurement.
{"formula": "La4Al2O9", "space_group": "P2_1/c", "property": "point defect", "of": {"defect": "Cl on O's site", "site": ["O", "4e", 0.4252, 0, 0.1064]}, "method": {"name": "HSE06 supercell at one k-point, with the atoms held where r²SCAN left them after a search in PBEsol, and corrected for its size", "program": "VASP 6.6.1, with our DFT code for the band gap and the permittivities, and pydefect 0.10.1 for the correction"}, "notes": ["Only the nearest neighbours are listed, so longer bonds may be left out.", "The remaining notes are on the crystal's structure and ground state.", "The gap in r²SCAN is typically 20 to 30% too narrow, by our tests."], "caution": "Some of these results are doubtful; see the notes after them.", "structure": {"cell": {"a": 7.946, "b": 11.087, "c": 11.449, "beta": 109.82}, "sites": [["La", "4e", 0.0246, 0.0943, 0.2922], ["La", "4e", 0.1667, 0.6256, 0.5737], ["La", "4e", 0.3369, 0.1262, 0.9173], ["La", "4e", 0.4721, 0.5811, 0.188], ["Al", "4e", 0.1503, 0.1937, 0.6229], ["Al", "4e", 0.2721, 0.6957, 0.8689], ["O", "4e", 0.0633, 0.7392, 0.8778], ["O", "4e", 0.0703, 0.0079, 0.8981], ["O", "4e", 0.1374, 0.2284, 0.4708], ["O", "4e", 0.2029, 0.0445, 0.6748], ["O", "4e", 0.2694, 0.7172, 0.2388], ["O", "4e", 0.281, 0.2156, 0.2471], ["O", "4e", 0.279, 0.5443, 0.8268], ["O", "4e", 0.4146, 0.7336, 0.0172], ["O", "4e", 0.4252, 0, 0.1064]], "relaxed_in": "r²SCAN", "starting_structure": "a calculated one from the Materials Project"}, "values": {"host_band_gap_eV": 5.71, "stable_charges": null, "transition_levels": [{"charges": "+1/0", "above_valence_band_eV": null, "below_conduction_band_eV": null}, {"charges": "0/-1", "above_valence_band_eV": null, "below_conduction_band_eV": null}]}, "ground_state": {"method": "r²SCAN", "program": "our DFT code", "energy_above_hull_meV_per_atom": 12, "magnetic_order": "none"}, "notes_on_the_results": {"notes": ["Charges from +1 to −1 were calculated, in a supercell of 120 atoms whose images lie 11.5 Å apart. There, at one mean-value k-point, away from Γ, VASP relaxed 13 defect structures with PBEsol, and then, with r²SCAN, the best at each charge that the defect held. A relaxation stops, often at its first step in the second functional, once it is predicted to gain under 4 meV more in the first or 8 meV in the second, and that gain is counted. One that runs out of steps may have up to 50 meV left. The size correction (after Kumagai and Oba) uses a static permittivity of 13.2 to 17.8 by axis. Of three sites it is on the one that is lowest at a charge of +1, by 0.44 and 1.53 eV in PBEsol. Its other charges were started only there, and on another site its levels may differ. Of the nine sites that O has, only three were calculated.", "VASP then ran HSE06 on four of the defect's structures and on the perfect cell, with the atoms held. Those are the states that were stable in r²SCAN or might become so, and the hybrid hasn't tested any other charge. The valence-band top is the perfect cell's highest level, moved by r²SCAN's step from its k-point to the true top, and the gap of 5.7 eV is HSE06's by our DFT code.", "The study in r²SCAN has these doubts. At a charge of 0 the electron settles on La, whose empty 4f levels r²SCAN puts too low, so that charge's energy and levels aren't settled. Whether a charge more negative than 0 is stable isn't known, since that turns on an energy that this method can't give. The hybrid ran only on its structures, so a level beside a charge of 0 isn't settled here either.", "As the Fermi level rises through the gap, the defect's charge seems to go from +1 to 0, then −1. (+1/0) isn't settled, and came out 5.33 eV above the valence-band top and 0.39 eV below the conduction-band bottom. (0/−1) isn't settled, and came out 5.41 eV above the valence-band top and 0.31 eV below the conduction-band bottom.", "Counting from the valence-band top, the study from r²SCAN's energies, in the same gap, has (+1/0) at 5.03 eV; (0/−1) unsettled at 5.63 eV. That study's energy at a charge of 0 isn't plain r²SCAN's, whose self-interaction tends to spread a carrier. The trapped electron's energy is taken from its orbital, as calculated in the same structure without that carrier. Not all of that study's levels are settled.", "At a charge of +1, it has 4 La at 2.74 to 2.84 Å and 7 O at 3.11 to 3.34 Å, where O had 4 La at 2.39 to 2.47 Å and 7 O at 3.01 to 3.45 Å. At a charge of 0, with one unpaired electron and 31% of the atoms' spin on one La, it has 4 La at 2.76 to 2.86 Å and 7 O at 3.18 to 3.36 Å, where O had 4 La at 2.39 to 2.47 Å and 7 O at 3.01 to 3.45 Å. At a charge of −1, it has 4 La at 2.76 to 2.88 Å and 6 O at 3.16 to 3.36 Å, where O had 4 La at 2.39 to 2.47 Å and 5 O at 3.01 to 3.30 Å.", "With self-interaction taken out, the study in r²SCAN traps an electron 0.69 eV from the conduction-band bottom, at a charge of 0. Methods can differ by half an eV or more on such a carrier, even on one structure.", "Much of the conduction-band bottom lies on La, whose 4f levels r²SCAN misplaces, so the defect's levels are less sure than usual.", "HSE06 often makes so wide a gap too narrow, by a few tenths of an eV or, in the widest, by over 2 eV, so levels may lie further from one edge or both than is given, and one just inside the true gap may be missed."], "on_the_method": {"known_error": "Twenty donors' levels were 0.13 eV from measured ones on average, but the eight deeper than 0.1 eV were 0.3 off and the worst 1.2."}}, "run_times": {"this_property": ["Our DFT code, r²SCAN single point (60 atoms, 12 k-points): 15 s on 16 vCPUs (AMD EPYC).", "Our DFT code, HSE06 single point with band energies (60 atoms, 6 k-points, bands at 1 k-point): 7.9 min on 32 vCPUs (AMD EPYC).", "Our DFT code, r²SCAN single point with band energies (60 atoms, 24 k-points, bands at 4 k-points): 22 s on 16 vCPUs (AMD EPYC).", "Our DFT code, r²SCAN DFPT Γ-point phonons, permittivity and Born charges with their ground state (60 atoms, 12 k-points, further k-points of its own for the field's response): 6.8 min on 16 vCPUs (AMD EPYC).", "pydefect, finite-size charge corrections, 22 runs: 2 to 8 s each on 4 vCPUs, summing to 65 s.", "Its runs, timed or not, include those on the perfect crystal, and the semilocal search for the defect's structures."]}}